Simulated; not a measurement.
{"formula": "Ta2Pd6Pt", "space_group": "C2/m", "property": "optical response and colour of a metal", "method": {"name": "r²SCAN", "program": "dft", "known_error": "In our tests on 21 metals, its reflectance near 633 nm missed the measured one by 4 percentage points in the median, but by 19 to 28 in copper, TiN and AuAl₂, and in an earlier test by 38 in VN."}, "notes": ["The spectrum is that of independent particles, without local fields or spin–orbit coupling. The free electrons' damping isn't calculated, but taken as 0.1 eV. The transitions between bands are smeared by 0.1 eV, and their lifetimes, which would smooth peaks and dips, are left out.", "A reflectance is a flat surface's at normal incidence, and the colour is that of its mirror reflection in daylight. They and ε are means over polarisations. The film is free-standing and has that mean ε, and the sunlight is AM1.5G. The sphere is far smaller than the wavelength, and a value for a range is a mean over photon energy. The dip is the lowest clear local minimum from 390 to 750 nm, and its place is only rough.", "The lowest plasmon is taken as the first energy at which ε₁ rises through zero with an ε₂ under 2, or under 5 if that zero is sharp. The strongest peak of energy loss can lie far higher. Over 8 eV ε₁ often grazes zero, so the plasmon can be many eV wide, and another zero could have counted. Its energy hasn't been tested against measurement."], "structure": {"cell": {"a": 11.931, "b": 3.869, "c": 6.319, "beta": 108.59}, "sites": [["Ta", "4i", 0.4399, 0, 0.6774], ["Pd", "4i", 0.104, 0, 0.663], ["Pd", "4i", 0.2205, 0, 0.3375], ["Pd", "4i", 0.3353, 0, 0.9988], ["Pt", "2a", 0, 0, 0]], "relaxed_in": "r²SCAN", "starting_structure": "a calculated one from the Alexandria database"}, "values": {"unscreened_plasma_energy_of_free_electrons_eV": 3.41, "least_unscreened_plasma_energy_over_polarisations_eV": 2.94, "polarisation_of_plasmon_and_onset": "in the direction in which the crystal conducts best", "lowest_plasmon_eV": 9.61, "interband_onset_eV": null, "reflectance_percent": {"450 nm": 54, "550 nm": 54, "633 nm": 56, "650 nm": 56}, "permittivity_at_633_nm": {"ε1": 4.2, "ε2": 25}, "dip_in_reflectance": {"wavelength_nm": 420, "reflectance_percent": 53}, "interband_ε2": {"0.5 eV": 65, "0.75 eV": 47, "1 eV": 41, "1.25 eV": 34, "1.5 eV": 31, "2 eV": 25, "3 eV": 22, "5 eV": 8.4}, "colour_CIELAB": {"L*": 79, "a*": 1, "b*": 1, "C*": 1}, "sunlight_absorbed_by_an_opaque_piece_percent": 41, "daylight_through_a_10_nm_film_percent": 18, "width_of_hyperbolic_range_eV": 0.0, "absorption_of_a_small_sphere_in_water_um2_per_um3": {"400 to 700 nm": 10, "700 to 1350 nm": 4.0}, "mean_interband_ε2_from_800_to_2500_nm": 41}, "ground_state": {"method": "r²SCAN", "program": "dft", "energy_above_hull_meV_per_atom": 64, "magnetic_order": "none"}, "notes_on_the_results": {"notes": ["The free electrons' plasma energy is 3.41 eV (3.7 at 35° from c, 3.5 along b and 2.9 at 54° from a). The plasmon is given for light polarised in the direction in which the crystal conducts best. That polarisation's ε₁ first rises through zero at 1.07 eV, but with an ε₂ of 41 that is too damped to count as a plasmon. The lowest zero that is sharp, or has little loss, is the plasmon at 9.61 eV.", "For light polarised in the direction in which the crystal conducts best, the ε₂ of the transitions between bands is already over 1 at 0.3 eV, the lowest energy that is looked at, so no onset is given. A clear window, in which it stays under 1 just above the plasmon, is looked for only where the plasmon lies under 5 eV.", "At 633 nm, by axis, ε is −2.6 + 27i at 35° from c, 5.6 + 24i along b and 9.6 + 25i at 53° from a. Depending on the polarisation, the reflectance runs from 53 to 60%, a contrast of 7 points.", "The absorption of a small sphere of it in water has no strong, clear peak between 0.5 and 5 eV, but rises to 60 μm² per μm³ by 5 eV. The sphere's plasmon needs ε₁ near −3.5 and a small ε₂.", "From 0.53 eV to 1.34 eV, ε₁ is negative for one polarisation and positive for another, and that is the widest of several such stretches. But to count as hyperbolic it has to be larger in size than ε₂ in both, and no such range is 0.05 eV wide. Within that stretch it comes nearest at 0.62 eV, where ε is −17 + 63i at 25° from c and 11 + 41i at 44° from a."]}, "run_times": {"this_property": ["r²SCAN single point with independent-particle optics (9 atoms, 525 k-points, 166 bands, k·p interpolation between the k-points): 1.7 min on 16 vCPUs (Intel Xeon)."]}}